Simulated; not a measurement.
{"formula": "Sc2Rh5Ga", "space_group": "Pbam", "property": "electric field gradients and quadrupole couplings", "method": {"name": "r²SCAN", "program": "dft", "known_error": "In our tests on 74 crystals, 83 quadrupole couplings of various elements lay typically 10% from the measured ones, and within 25% four times in five, though small ones can be far off."}, "notes": ["The gradients are for atoms at rest. Vzz is the tensor's principal value of largest size. A coupling is the size of eQVzz/h, for the isotope's tabulated quadrupole moment Q (Stone, IAEA, INDC(NDS)-0833, 2021). A site's number counts its element's sites in the structure's order."], "caution": "Some of these results are doubtful; see the notes after them.", "structure": {"cell": {"a": 5.434, "b": 10.742, "c": 4.064}, "sites": [["Sc", "4g", 0.1842, 0.1384, 0], ["Rh", "2b", 0, 0, 0.5], ["Rh", "4g", 0.1879, 0.3906, 0], ["Rh", "4h", 0.0678, 0.7497, 0.5], ["Ga", "2d", 0, 0.5, 0.5]], "relaxed_in": "r²SCAN", "starting_structure": "a calculated one from the Alexandria database"}, "values": {"sites": {"Sc": {"Vzz_1e21_V_per_m2": 0.46, "asymmetry": 0.39, "isotope": "45Sc", "quadrupole_coupling_size_MHz": 2.43, "highest_NQR_line_MHz": 0.513}, "Rh1": {"Vzz_1e21_V_per_m2": -6.19, "asymmetry": 0.51}, "Rh2": {"Vzz_1e21_V_per_m2": -5.81, "asymmetry": 0.3}, "Rh3": {"Vzz_1e21_V_per_m2": -7.1, "asymmetry": 0.55}, "Ga": {"Vzz_1e21_V_per_m2": 3.86, "asymmetry": 0.99, "isotope": "69Ga", "quadrupole_coupling_size_MHz": 15.9, "highest_NQR_line_MHz": 9.18}}}, "ground_state": {"method": "r²SCAN", "program": "dft", "energy_above_hull_meV_per_atom": 22, "magnetic_order": "none"}, "notes_on_the_results": {"notes": ["By Löwdin's projections, Ga's p orbital along the axis of Vzz holds 0.80 electrons, and the two across it 0.84 each on average. These counts move charge from anions to cations, so they compare only between sites with like neighbours, and to about 0.03 electron. In our tests an imbalance of under 0.2 electron followed the gradient poorly.", "At Sc, Rh1, Rh2 and Rh3, a coarser mesh of k-points may change the gradient by up to a quarter, or by 0.04 × 10²¹ V/m² where it is small.", "Where the asymmetry is near 1, Vzz's sign and axis say little."]}, "run_times": {"this_property": ["r²SCAN single point with electric field gradients, 2 runs (16 atoms): 22 s (378 k-points) and 55 s (780 k-points) on 16 vCPUs (Intel Xeon).", "r²SCAN single point (16 atoms, 378 k-points): 44 s on 16 vCPUs (Intel Xeon).", "Together these used 32 vCPU-minutes."]}}